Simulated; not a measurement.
{"series": "Scattering at the faces of ScSi (CrB type), flat and bare", "what_changes": "the face", "about": "These values are gathered from the members' own records, and the series may have further members that aren't given here. A pair of members is compared in the methods that have both. The methods disagree on it if two put it in opposite orders, each by more than any stated margin, and it's otherwise too close to tell if one is within that margin. Signs are counted likewise. A percentage is null where the mean size is within the margin. Agreement between methods doesn't show that they're right.", "quantities": [{"quantity": "drift_lost", "methods_and_checks": ["Plane-wave PAW DFT in the DFT code gave the probabilities with which the face reflects each Bloch state at the Fermi level of a half-infinite crystal into each other one. Boltzmann's equation then gave what that costs a current along the face, with the crystal's own band velocities and one mean free path for all states. Nothing is fitted. Each face is flat, and was relaxed in r²SCAN in its smallest repeat. All methods share those structures. Faces and their endings were chosen by their geometry, and not by their energies. drift_lost is 0 for a face that keeps every electron's velocity along it, and 1 for a diffuse one, and it passes 1 where electrons are turned back. One minus it is the specularity that gives a thick film the same resistivity under Fuchs' boundary condition on this crystal's own Fermi surface. That isn't the one that the free-electron formula would fit, nor the share that keeps its wavevector. The added resistivity times the thickness is for one such face on a film that is much thicker than the mean free path, and doesn't depend on that path. Both are means over the current's directions in the face, unless one is named. A point defect's cross-section is the rise in drift_lost over the flat bare face's, times the area for each defect. The atoms are frozen. Left out are roughness on scales beyond the cell, any conduction by surface states or by a covering layer itself, collisions while an electron lingers at the face, and a thin film's own quantised bands. This method missed its lab check. The main method differed from 14 measured rises in resistivity of thin single-crystal films, of 6 elemental metals, by a factor of 1.8 on average (all too low), with a guessed roughness or cover and the other face diffuse. In the one magnet it was over fourfold too low. It differed from 12 measured effects of covering or roughening a face by a factor of 2.0 on average, and on differences between one metal's covers did hardly better than predicting none. Nearly all of those measurements are from one laboratory. No compound has a firm check. Earlier calculations of scattering at faces missed too. For adsorbates in eight small cells, a cutoff of 570 eV, a thicker slab and a denser self-consistent mesh each moved drift_lost by at most 1.5%, four times the summed k-points by at most 3% (but one bare face's by 7%), and a deeper and finer relaxation by at most 6%. Cells 1.5 times as wide moved it by at most 3% for four rough faces and by +13% for an oxidised one, and raised four lone adsorbates' cross-sections by 0 to 23%. A smearing of 0.2 eV can itself change a face's reflections. Quantum wave packets, in tight-binding models fitted to DFT, were run on wide unrelaxed films 4 to 10 nm thick, with a lifetime of 15 fs. Their rise over the bulk's resistivity was the following multiple of this model's for the same finite film: 1.07 to 1.4 for rough Cu(111) and Cu(100), 1.4 to 1.6 for rough Rh(111), 1.6 to 2.4 for rough Mo(100), 0.8 to 0.9 for flat Cu(111), 1.2 to 1.3 for flat Rh(111), and 1.6 to 1.9 for flat Mo(100). On flat Cu(100) they gave a rise of 2 to 4%, where this model gives under 0.5%."], "members": [{"member": "ScSi(010), ending in Sc that lies 0.58 Å above the next layer, of Si", "r²SCAN": 0.033, "PBEsol": 0.038, "LAK": 0.037}, {"member": "ScSi(110), ending in Si that lies 0.60 Å above the next layer, of Si", "r²SCAN": 0.652, "PBEsol": 0.627, "LAK": 0.665}], "agreement": {"margin": 0.02, "all methods": {"on_each_member's_sign": {"agree": 2, "disagree": 0}, "on_each_pair's_order": {"agree": 1, "disagree": 0}}, "PBEsol against r²SCAN": {"on_each_member's_sign": {"agree": 2, "disagree": 0}, "on_each_pair's_order": {"agree": 1, "disagree": 0}, "mean_difference": -0.01, "mean_absolute_difference_as_percent_of_the_mean_size": 4.4, "mean_absolute_difference_in_changes_between_members_as_percent_of_their_mean_size": 4.8}, "LAK against r²SCAN": {"on_each_member's_sign": {"agree": 2, "disagree": 0}, "on_each_pair's_order": {"agree": 1, "disagree": 0}, "mean_difference": 0.0085, "mean_absolute_difference_as_percent_of_the_mean_size": 2.5, "mean_absolute_difference_in_changes_between_members_as_percent_of_their_mean_size": 1.5}}}, {"quantity": "one face's added resistivity times the film's thickness, in µΩ cm nm", "methods_and_checks": ["Plane-wave PAW DFT in the DFT code gave the probabilities with which the face reflects each Bloch state at the Fermi level of a half-infinite crystal into each other one. Boltzmann's equation then gave what that costs a current along the face, with the crystal's own band velocities and one mean free path for all states. Nothing is fitted. Each face is flat, and was relaxed in r²SCAN in its smallest repeat. All methods share those structures. Faces and their endings were chosen by their geometry, and not by their energies. drift_lost is 0 for a face that keeps every electron's velocity along it, and 1 for a diffuse one, and it passes 1 where electrons are turned back. One minus it is the specularity that gives a thick film the same resistivity under Fuchs' boundary condition on this crystal's own Fermi surface. That isn't the one that the free-electron formula would fit, nor the share that keeps its wavevector. The added resistivity times the thickness is for one such face on a film that is much thicker than the mean free path, and doesn't depend on that path. Both are means over the current's directions in the face, unless one is named. A point defect's cross-section is the rise in drift_lost over the flat bare face's, times the area for each defect. The atoms are frozen. Left out are roughness on scales beyond the cell, any conduction by surface states or by a covering layer itself, collisions while an electron lingers at the face, and a thin film's own quantised bands. This method missed its lab check. The main method differed from 14 measured rises in resistivity of thin single-crystal films, of 6 elemental metals, by a factor of 1.8 on average (all too low), with a guessed roughness or cover and the other face diffuse. In the one magnet it was over fourfold too low. It differed from 12 measured effects of covering or roughening a face by a factor of 2.0 on average, and on differences between one metal's covers did hardly better than predicting none. Nearly all of those measurements are from one laboratory. No compound has a firm check. Earlier calculations of scattering at faces missed too. For adsorbates in eight small cells, a cutoff of 570 eV, a thicker slab and a denser self-consistent mesh each moved drift_lost by at most 1.5%, four times the summed k-points by at most 3% (but one bare face's by 7%), and a deeper and finer relaxation by at most 6%. Cells 1.5 times as wide moved it by at most 3% for four rough faces and by +13% for an oxidised one, and raised four lone adsorbates' cross-sections by 0 to 23%. A smearing of 0.2 eV can itself change a face's reflections. Quantum wave packets, in tight-binding models fitted to DFT, were run on wide unrelaxed films 4 to 10 nm thick, with a lifetime of 15 fs. Their rise over the bulk's resistivity was the following multiple of this model's for the same finite film: 1.07 to 1.4 for rough Cu(111) and Cu(100), 1.4 to 1.6 for rough Rh(111), 1.6 to 2.4 for rough Mo(100), 0.8 to 0.9 for flat Cu(111), 1.2 to 1.3 for flat Rh(111), and 1.6 to 1.9 for flat Mo(100). On flat Cu(100) they gave a rise of 2 to 4%, where this model gives under 0.5%."], "members": [{"member": "ScSi(010), ending in Sc that lies 0.58 Å above the next layer, of Si", "r²SCAN": 1.21, "PBEsol": 1.28, "LAK": 1.26}, {"member": "ScSi(110), ending in Si that lies 0.60 Å above the next layer, of Si", "r²SCAN": 17.29, "PBEsol": 16.44, "LAK": 17.45}], "agreement": {"margin": 0.3, "all methods": {"on_each_member's_sign": {"agree": 2, "disagree": 0}, "on_each_pair's_order": {"agree": 1, "disagree": 0}}, "PBEsol against r²SCAN": {"on_each_member's_sign": {"agree": 2, "disagree": 0}, "on_each_pair's_order": {"agree": 1, "disagree": 0}, "mean_difference": -0.39, "mean_absolute_difference_as_percent_of_the_mean_size": 5.0, "mean_absolute_difference_in_changes_between_members_as_percent_of_their_mean_size": 5.7}, "LAK against r²SCAN": {"on_each_member's_sign": {"agree": 2, "disagree": 0}, "on_each_pair's_order": {"agree": 1, "disagree": 0}, "mean_difference": 0.105, "mean_absolute_difference_as_percent_of_the_mean_size": 1.1, "mean_absolute_difference_in_changes_between_members_as_percent_of_their_mean_size": 0.7}}}]}